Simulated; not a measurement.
{"formula": "KCoO2", "space_group": "I-42d", "property": "altermagnetism and spin splitting", "method": {"name": "r²SCAN+U (U = 2.3 eV on Co)", "program": "dft", "known_error": "Its classing of a given order agreed with a second analysis for all 137 antiferromagnets in our tests, and r²SCAN overstated the largest splitting by 40% in the one metal that we set against photoemission (Yang et al., arXiv:2405.12575)."}, "notes": ["The remaining notes are on the crystal's structure and ground state.", "In our tests on oxides, the gap in r²SCAN with a U missed measured ones by 0.5 eV on average, and was about as often too wide as too narrow.", "r²SCAN+U can choose the wrong magnetic order, or give one to a crystal that really has none."], "caution": "The crystal's structure or ground state is in some doubt; see the notes after the results.", "structure": {"cell": {"a": 5.784, "c": 7.062}, "sites": [["K", "4a", 0, 0, 0], ["Co", "4b", 0, 0, 0.5], ["O", "8d", 0.3716, 0.25, 0.125]], "relaxed_in": "r²SCAN+U (U = 2.3 eV on Co)", "starting_structure": "a calculated one from the Open Quantum Materials Database"}, "values": {"is_altermagnet": true, "largest_spin_moment_within_a_sphere_μB": 2.74, "wave_type": "g", "mean_splitting_in_the_top_1_eV_of_filled_states_eV": 0.014, "mean_splitting_in_the_bottom_1_eV_of_empty_states_eV": 0.003, "largest_splitting_in_those_filled_states_eV": 0.235, "is_clearly_below_other_sorts_of_order": true, "best_other_order_less_best_altermagnet_meV_per_magnetic_atom": 62}, "ground_state": {"method": "r²SCAN+U", "program": "dft", "energy_above_hull_meV_per_atom": 18, "magnetic_order": "antiferromagnetic"}, "notes_on_the_results": {"notes": ["In the calculated order, spins are opposed in all of the Co–Co pairs at 3.39 Å. The real crystal's pattern can be another.", "It is an altermagnet, of g-wave type. No translation or inversion takes one spin's atoms to the other's, but a twofold rotation does. So the two spins' bands are split, with a sign that changes across four surfaces through Γ. Of the orders that were searched, the best that isn't an altermagnet lies 62 meV per Co higher. That compares the best order of each sort on the structure and k-points of the search's rougher runs, and so leaves out what each gains by relaxing. An order that alternates from cell to cell is no altermagnet. For each of the 3 distinct ways to double the cell, the one that is most like this order was also run, with no atom moved from this order's own relaxed structure. The lowest of those, which alternates across the (101) planes, lies 68 meV per Co higher. The energy that is given for the best other order counts the lowest of the doubled cells too.", "The splittings leave out spin–orbit coupling, and are between each band and the same band of the other spin at its k-point. A mean splitting is over a mesh of 1,009 k-points that is skewed to keep off the planes where symmetry allows no splitting. The largest splitting found in the top 1 eV of the filled states is 0.24 eV, between −1.22 and −0.99 eV from the valence top, at a point near k = (0.53, 0.26, 0.04). Bands are paired in order of energy, which understates a splitting where they cross. Here k is in the reciprocal axes of the conventional cell.", "The remaining notes are on the crystal's structure and ground state.", "The crystal lies 18 meV per atom above another structure of this formula, a measured one (COD 1527585) in space group P4/nmm."]}, "run_times": {"this_property": ["r²SCAN+U single point with band energies (8 atoms, 7×7×7 k-mesh, bands at 504 k-points, spin-polarised): 28 s on 16 vCPUs (Intel Xeon).", "r²SCAN+U single point, 2 runs (spin-polarised): 20 s (8 atoms, 6×6×6 k-mesh) and 47 s (16 atoms, 108 k-points) on 4 vCPUs (AMD EPYC).", "r²SCAN+U single point, 2 runs (16 atoms, 108 k-points, spin-polarised): 17 to 23 s each on 16 vCPUs (AMD EPYC).", "Together these used 23 vCPU-minutes."]}}